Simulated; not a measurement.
{"formula": "TlY(CO3)2", "space_group": "C2/c", "property": "electric field gradients and quadrupole couplings", "method": {"name": "r²SCAN", "program": "dft", "known_error": "In our tests on 74 crystals, 83 quadrupole couplings of various elements lay typically 10% from the measured ones, and within 25% four times in five, though small ones can be far off."}, "notes": ["The gradients are for atoms at rest. Vzz is the tensor's principal value of largest size. A coupling is the size of eQVzz/h, for the isotope's tabulated quadrupole moment Q (Stone, IAEA, INDC(NDS)-0833, 2021). A site's number counts its element's sites in the structure's order.", "Spin–orbit coupling is left out, which can move the gradients at and beside Tl. In our tests it moved some heavy elements' by next to nothing, and Bi's in Bi₂Se₃ by over half.", "We haven't compared a gradient at Tl with measurement, so the known error doesn't cover it.", "The remaining notes are on the crystal's structure and ground state.", "The gap in r²SCAN is typically 20 to 30% too narrow, by our tests.", "With spin–orbit coupling a gap in r²SCAN is usually too narrow, so it needn't be nearer the real one than the gap without."], "caution": "Some of these results are doubtful; see the notes after them.", "structure": {"cell": {"a": 8.8, "b": 9.305, "c": 7.059, "beta": 111.1}, "sites": [["Tl", "4e", 0, 0.1053, 0.25], ["Y", "4e", 0, 0.5973, 0.25], ["C", "8f", 0.2254, 0.3757, 0.2478], ["O", "8f", 0.0828, 0.3795, 0.1019], ["O", "8f", 0.1719, 0.2218, 0.7404], ["O", "8f", 0.2469, 0.023, 0.6201]], "relaxed_in": "r²SCAN", "starting_structure": "a calculated one from the Alexandria database"}, "values": {"sites": {"Tl": {"Vzz_1e21_V_per_m2": -4.84, "asymmetry": 0.87}, "Y": {"Vzz_1e21_V_per_m2": -5.52, "asymmetry": 0.69}, "C": {"Vzz_1e21_V_per_m2": 2.84, "asymmetry": 0.21}, "O1": {"Vzz_1e21_V_per_m2": 12.2, "asymmetry": 0.62, "Vzz_axis": "towards a neighbouring C", "isotope": "17O", "quadrupole_coupling_size_MHz": 7.53, "highest_NQR_line_MHz": 2.12}, "O2": {"Vzz_1e21_V_per_m2": -12.9, "asymmetry": 0.88, "Vzz_axis": "at 90° to its shortest bond (to C)", "isotope": "17O", "quadrupole_coupling_size_MHz": 7.97, "highest_NQR_line_MHz": 2.15}, "O3": {"Vzz_1e21_V_per_m2": 10.9, "asymmetry": 0.9, "Vzz_axis": "towards a neighbouring C", "isotope": "17O", "quadrupole_coupling_size_MHz": 6.72, "highest_NQR_line_MHz": 1.81}}}, "ground_state": {"method": "r²SCAN", "program": "dft", "energy_above_hull_meV_per_atom": 0, "magnetic_order": "none"}, "notes_on_the_results": {"notes": ["By Löwdin's projections, O1's p orbital along the axis of Vzz holds 1.42 electrons, and the two across it 1.73 each on average; O2's p orbital along the axis of Vzz holds 1.82 electrons, and the two across it 1.53 each on average; O3's p orbital along the axis of Vzz holds 1.43 electrons, and the two across it 1.70 each on average. These counts move charge from anions to cations, so they compare only between sites with like neighbours, and to about 0.03 electron. In our tests such counts followed large changes of a gradient, but not always those of about 10%.", "Where the asymmetry is near 1, Vzz's sign and axis say little."]}, "run_times": {"this_property": ["r²SCAN single point with electric field gradients (20 atoms, 144 k-points): 9 s on 16 vCPUs (Intel Xeon).", "r²SCAN single point (20 atoms, 144 k-points): 8 s on 16 vCPUs (AMD EPYC).", "Together these used 4.5 vCPU-minutes."]}}